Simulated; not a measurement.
{"formula": "SrCrIrP2", "space_group": "I-4m2", "property": "Mössbauer parameters", "of": {"nucleus": "193Ir"}, "method": {"name": "r²SCAN", "program": "dft", "known_error": "These runs use the DFT code's usual PAW data, as the ground state did."}, "notes": ["The hyperfine field rests on the calculated magnetic order, leaves out its orbital and dipolar parts, which can be as large, and isn't given as a value. It has hardly been tested at this nucleus, and may be several times off.", "Spin–orbit coupling is left out, which can move the gradients at and beside Ir. In our tests it moved some heavy elements' by next to nothing, and Bi's in Bi₂Se₃ by over half.", "The gradients are those of the magnetic state, whose order, uneven filling of the orbitals or slight distortion can give a site a gradient or an asymmetry that the structure's symmetry forbids.", "The remaining notes are on the crystal's structure and ground state.", "r²SCAN can give a metal moments that are too large, or that the real one lacks, and can choose the wrong order."], "structure": {"cell": {"a": 3.945, "c": 11.939}, "sites": [["Sr", "2a", 0, 0, 0], ["Cr", "2c", 0, 0.5, 0.25], ["Ir", "2d", 0, 0.5, 0.75], ["P", "4e", 0, 0, 0.3575]], "relaxed_in": "r²SCAN", "starting_structure": "a calculated one from the Alexandria database"}, "values": {"sites": {"Ir": {"isomer_shift_mm_per_s": -0.16, "quadrupole_splitting_mm_per_s": 2.19, "Vzz_1e21_V_per_m2": 14.2, "asymmetry": 0, "Vzz_axis": "along c", "contact_hyperfine_field_T": null}}}, "ground_state": {"method": "r²SCAN", "program": "dft", "energy_above_hull_meV_per_atom": 0, "magnetic_order": "antiferromagnetic"}, "notes_on_the_results": {"notes": ["The parameters are for atoms at rest. Velocities are for the γ ray of 73 keV. The splitting has the sign of eQVzz, for the ground level's tabulated quadrupole moment Q of +751 mb (Stone, IAEA, INDC(NDS)-0833, 2021).", "At Ir the calculation gives a contact hyperfine field of size 41.5 T.", "By Löwdin's projections in the DFT code, Ir's d orbitals hold 8.07 electrons, and dxy + dx²−y² − (dxz + dyz)/2 − dz² is −0.13, with z along the axis of Vzz. These counts move charge from anions to cations, so they compare only between sites with like neighbours, and to about 0.03 electron. A positive imbalance makes Vzz more positive, but uneven p orbitals, which aren't counted, often outweigh it.", "The isomer shift is against Ir metal, from the density at the nucleus by a straight line that is fitted to the measured shifts of 7 sites. So few sites make the known error itself unsure, and five of them are complex ions, which we calculated in salts of our own choice."]}, "run_times": {"this_property": ["r²SCAN single point with electric field gradients (10 atoms, 2,250 k-points, spin-polarised): 60 s on 16 vCPUs (Intel Xeon).", "r²SCAN single point with electric field gradients on a coarser k-mesh as a check (10 atoms, 1,014 k-points, spin-polarised): 92 s on 4 vCPUs (Intel Xeon).", "r²SCAN single point (10 atoms, 486 k-points, spin-polarised): 24 s on 16 vCPUs (AMD EPYC).", "Together these used 29 vCPU-minutes."]}}